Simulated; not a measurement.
{"formula": "CdZnTe2", "space_group": "P-4m2", "property": "point defect", "of": {"defect": "interstitial H"}, "method": {"name": "HSE06 supercell at one k-point, with the atoms held where r²SCAN+rVV10 left them after a search in PBEsol, and corrected for its size", "program": "VASP 6.6.1, with our DFT code for the band gap and the permittivities, and pydefect 0.10.1 for the correction", "known_error": "Hydrogen's levels were 0.09 eV from measured ones on average in eight semiconductors."}, "notes": ["Charges from +1 to −1 were calculated, in a supercell of 48 atoms whose images lie 11.8 Å apart. There, at one mean-value k-point, away from Γ, VASP relaxed ten defect structures with PBEsol, and then, with r²SCAN+rVV10, the best at each charge that the defect held. A relaxation stops, often at its first step in the second functional, once it is predicted to gain under 4 meV more in the first or 8 meV in the second, and that gain is counted. One that runs out of steps may have up to 50 meV left. The size correction (after Kumagai and Oba) uses a static permittivity of 10.4 to 10.6 by axis.", "Only its likeliest places were calculated, so a lower one may have been missed. Only the nearest neighbours are listed, so longer bonds may be left out.", "The remaining notes are on the crystal's structure and ground state.", "The gap in r²SCAN+rVV10 is typically 20 to 30% too narrow, by our tests.", "With spin–orbit coupling a gap in r²SCAN+rVV10 is usually too narrow, so it needn't be nearer the real one than the gap without."], "structure": {"cell": {"a": 4.436, "c": 6.346}, "sites": [["Cd", "1a", 0, 0, 0], ["Zn", "1c", 0.5, 0.5, 0.5], ["Te", "2g", 0, 0.5, 0.2705]], "relaxed_in": "r²SCAN+rVV10", "starting_structure": "an ordered model of a disordered alloy, made by putting other elements into a structure from the Materials Project or the Crystallography Open Database and relaxing it with the learned potential PET-OMat"}, "values": {"host_band_gap_eV": 1.82, "stable_charges": [1, -1], "transition_levels": [{"charges": "+1/-1", "above_valence_band_eV": 1.11, "below_conduction_band_eV": 0.71}]}, "ground_state": {"method": "r²SCAN+rVV10", "program": "our DFT code", "energy_above_hull_meV_per_atom": 12, "magnetic_order": "none"}, "notes_on_the_results": {"notes": ["VASP then ran HSE06 on four of the defect's structures and on the perfect cell, with the atoms held. Those are the states that were stable in r²SCAN or might become so, and the hybrid hasn't tested any other charge. The valence-band top is the perfect cell's highest level, moved by r²SCAN's step from its k-point to the true top, and the gap of 1.8 eV is HSE06's by our DFT code. These values leave out spin–orbit coupling, which narrows the ground state's gap by 0.27 eV.", "As the Fermi level rises through the gap, the defect's charge goes from +1 to −1. (+1/−1) lies 1.11 eV above the valence-band top and 0.71 eV below the conduction-band bottom. It takes more than one electron at once (negative U), and there the charge 0 lies 0.43 eV higher.", "Counting from the valence-band top, the study from r²SCAN+rVV10's energies, in the same gap, has (+1/−1) at 0.96 eV.", "At a charge of +1, it has 1 Te at 1.70 Å and 1 Zn at 2.06 Å. At a charge of −1, it has 1 Zn at 1.62 Å, and one Zn atom has moved 1.3 Å towards it.", "The remaining notes are on the crystal's structure and ground state.", "Another structure of this formula, one from the Materials Project in space group I-42d, lies 8 meV per atom below the crystal."]}, "run_times": {"this_property": ["Our DFT code, r²SCAN single point, 2 runs (4 atoms): 5 s (72 k-points) and 7 s (294 k-points) on 4 vCPUs (AMD EPYC).", "Our DFT code, r²SCAN single point with band energies, 3 runs (4 atoms): from 4 s (72 k-points, bands at 13 k-points) to 10 s (72 k-points, bands at 66 k-points) on 4 vCPUs (AMD EPYC), summing to 18 s.", "Our DFT code, HSE06 single point with band energies (4 atoms, 108 k-points, bands at 2 k-points): 22 s on 16 vCPUs (Intel Xeon).", "Our DFT code, r²SCAN DFPT Γ-point phonons, permittivity and Born charges with their ground state (4 atoms, 245 k-points, 700-point k-mesh for the density and further k-points of its own for the field's response): 1.8 min on 4 vCPUs (Intel Xeon Platinum 8375C).", "pydefect, finite-size charge corrections, 18 runs: 2 to 3 s each on 4 vCPUs, summing to 43 s.", "Its runs, timed or not, include those on the perfect crystal, and the semilocal search for the defect's structures."]}}